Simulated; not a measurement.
{"film": "amorphous In–Ga–Zn oxide (In:Ga:Zn = 3:1:1)", "defect": "one added H", "method": "Plane-wave PAW DFT in VASP 6.6.1, with the potentials In_d, Ga_d_GW, Zn, O and H, at 450 eV, in a periodic amorphous cell of about 72 metal atoms, made self-consistent at the one k-point (¼, ¼, ¼). Each run begins with a rough one in PBEsol, which in a charged cell gives a BRMIX warning, as it starts from neutral atoms. Every run is a single point at a structure that r²SCAN relaxed in our DFT code, in a cell that a learned potential had quenched. A defect's structure is a minimum from a search about one site. It needn't be the lowest there, nor its charge the stable one. The cell has one defect for about 100 O, and a uniform background cancels any charge. Its O are matched to the perfect film's by the least movement, which also names any vacant site, and a distance from the defect is from the nearest of that site and its H. r²SCAN and LAK are meta-GGAs, and HSE06 is a screened hybrid. A shift is a core electron's binding energy, as XPS sees it, less its element's mean in the perfect cell. An initial-state shift has no hole, and is that of the depth of r²SCAN's 1s level, for the metals too. A shift with the hole comes from the cost in total energy of taking an electron from one atom's O 1s, In 3d, Ga 2p or Zn 2p shell and out of the cell, while the valence electrons relax, without spin, and the atoms and the other core electrons are held. That cost less the 1s level's depth is set against its mean over eight O, or two atoms of that metal, drawn at random from the perfect cell, and the difference is added to the initial-state shift. A defect's cell is aligned with the perfect one on the levels of the half of the atoms that lie furthest from the defect. The atoms described are any hydroxyl's O, the nearest metal to any H on metal and, where electrons are trapped, the nearby metal or pair of metals whose spheres gain most s electrons in r²SCAN. Beside an H, those must also match the metals that hold the electrons in our DFT code. If that leaves no O or no metal, the most changed one is added, which is that within 4 Å whose 1s level the defect moves most, up or down. In, Ga and Zn count as bonded to O within 2.65, 2.35 and 2.5 Å, and to H within 2.45, 2.2 and 2.25, and H to O within 1.3.", "film's_making": "The film is modelled by 8 cubic, periodic and stoichiometric cells of 168 atoms, with no surface and no hydrogen of their own. A learned potential cooled each from a melt, at 10 K/ps from 1,900 to 700 K, at no pressure. r²SCAN relaxed the cells to zero pressure, though a cube keeps a shear stress of about 1 GPa, and aged them: it put a vacancy (neutral, and +2) or a proton at each O, or a hydride beside each metal atom, relaxed, undid that and relaxed again, and kept any form that was over 0.04 eV lower with no O–O or metal–metal bond. A wider search can still find lower ones. A sputtered or ALD film isn't made so, and its structure may differ.", "known_errors": "An initial-state shift can have the wrong sign beside a defect: in our first 450 or so defects, r²SCAN's hole added 0.4 to 1.0 eV at a hydroxyl, and took 0.3 to 1.0 eV from a metal with trapped electrons, 0.2 ± 0.1 from a hydride's metal and 0.1 ± 0.2 from an O beside a vacancy. Beside a charged defect that was alone, with no free carriers, the shifts would be roughly 0.2 eV higher for each positive charge and lower for each negative one, which can be 100% of them, and that isn't added. The few drawn atoms leave the zero of the shifts with a hole unsure by about 0.04 eV, or 8% of a shift of 0.5 eV. In five defects' cells, a cutoff of 600 eV or four k-points moved r²SCAN's shifts by at most 0.01 eV, or 2% of their mean size. Between gases, such shifts were within about 5% of those of PySCF with all electrons, though each metal had only two or three gases. No larger cell was tried, and no second code has repeated a film.", "lab_check": "Against hydroxyls' measured O 1s shifts in eight crystalline hydroxides and oxyhydroxides, r²SCAN's were 14% (0.16 eV) off on average, mostly too small, which passes our bar of 25%. LAK's and HSE06's were 12% off. In amorphous InGaZnO₄, ZnGa₂O₄ and ZnAl₂O₄, seven separations of O 1s from a metal's line, less the same in that metal's own oxide, were 92% (0.23 eV) off in r²SCAN, which misses that bar, though the sources themselves scatter by 0.1 to 0.3 eV. The shifts of metal–metal bonds in GaSe and InSe had the right sign and were 33% too small, but are too few for a test. No shift at a vacancy or a hydride was checked.", "series": "XPS shifts: added H atoms in amorphous In–Ga–Zn oxide (In:Ga:Zn = 3:1:1)", "cell": {"name": "cell 2, site 160", "atoms_with_no_defect": "In42 Ga14 Zn14 O98", "side_Å": 12.91, "film's_density_g/cm³": 6.27}, "charge": "−1", "hydrogen_is": "a hydroxyl", "atoms_within_4_Å_of_the_defect_or_described_below,_by_their_numbers_in_this_cell,_xyz_in_Å": "H 168: 0.00 0.00 0.00; O 113: -0.83 -0.49 -0.08; In 26: -1.91 -0.46 1.90; In 31: -1.51 0.06 -2.28; O 145: 1.95 1.95 -0.38; O 160: -1.15 2.03 -1.63; In 28: 0.76 2.35 1.75; In 14: 0.83 2.26 -2.22; O 137: 0.35 0.24 -3.29; In 2: -2.12 2.73 0.01; O 121: 1.08 0.60 3.29; O 82: -3.23 1.17 0.93; O 104: 3.20 -0.65 -1.51; In 23: 1.48 -1.52 2.96; O 86: -0.68 -1.49 3.34; O 124: -3.27 -1.69 0.74; O 93: 2.39 -3.01 0.30; Ga 55: 3.47 1.20 -1.24; O 76: 1.24 -2.74 -2.54; O 112: -3.47 -0.48 -1.80", "about_this_form": ["In r²SCAN this form's highest filled level lies over the conduction edge or within 0.3 eV of it, so in a larger cell the band may take its electrons.", "Its H is bonded as at charge +1, and metals nearby trap the two further electrons. Except in Ga-rich films with no In, such forms nearly always lie over their site's form at +1 in HSE06, even with the Fermi level at the conduction edge."], "atoms": [{"line": "O 1s of atom 113", "is": "a hydroxyl's O", "neighbours_(and_how_many_O_each_metal_has)": "In at 2.25 Å (6 O), In at 2.37 Å (6 O); H at 0.968 Å", "from_the_defect_Å": 0.97, "in_the_perfect_film": "In at 2.06 Å (6 O), In at 2.15 Å (5 O), In at 2.19 Å (5 O)", "moved_from_there_Å": 1.94, "initial-state_shift_in_r²SCAN_eV": 0.39, "of_which_the_change_from_the_perfect_film_eV": 0.84, "shift_with_the_hole_eV": {"r²SCAN": 0.88, "LAK": 1.0, "HSE06": 0.79}}, {"line": "In 3d of atom 28", "is": "a metal with a share of the trapped electrons", "neighbours": "O at 2.24, 2.31, 2.34, 2.36 and 2.47 Å; nearest metal Zn at 3.04 Å", "from_the_defect_Å": 3.02, "in_the_perfect_film": "O at 2.06, 2.14, 2.27, 2.28, 2.35 and 2.37 Å; nearest metal In at 3.04 Å", "moved_from_there_Å": 0.19, "s_electrons_gained_in_r²SCAN": 0.18, "initial-state_shift_in_r²SCAN_eV": 0.22, "of_which_the_change_from_the_perfect_film_eV": 0.15, "shift_with_the_hole_eV": {"r²SCAN": -0.99, "LAK": -1.0, "HSE06": -1.24}}], "other_atoms_within_4_Å": {"columns": "the atom (and its neighbours), its distance from the defect in Å, its initial-state shift in r²SCAN, and the change in that from the perfect film, in eV", "rows": ["In 26 (6 O, was 5 O) 2.73 0.31 0.30", "In 31 (6 O, was 5 O) 2.74 0.03 -0.15", "O 145 (In2GaZn) 2.78 0.00 -0.03", "O 160 (In3) 2.85 0.11 -0.05", "In 14 (6 O) 3.27 -0.02 -0.10", "O 137 (In4) 3.32 -0.14 -0.12", "In 2 (4 O, was 5 O) 3.46 0.43 0.36", "O 121 (In4) 3.52 -0.17 0.09", "O 82 (In3Ga) 3.56 0.45 0.15", "O 104 (InGa2) 3.60 0.07 0.02", "In 23 (5 O) 3.64 0.20 0.00", "O 86 (In4) 3.72 0.01 -0.03", "O 124 (In2Ga2) 3.75 -0.07 -0.03", "O 93 (In2Ga) 3.85 0.21 0.03", "Ga 55 (5 O) 3.87 -0.26 -0.03", "O 76 (In3Ga) 3.94 0.14 0.01", "O 112 (In2GaZn) 3.94 0.24 -0.19"]}, "initial-state_shifts_in_r²SCAN_of_the_cell's_97_O_other_than_a_hydroxyl's": {"mean_change_from_the_perfect_film_of_the_11_within_4_Å_eV": -0.01, "greatest_eV": {"here": 0.87, "at_the_same_sites_in_the_perfect_film": 0.88}, "number_over_+0.8_eV": {"here": 1, "at_the_same_sites_in_the_perfect_film": 1}}, "rough_addition_to_the_shifts_beside_the_defect_if_it_were_alone,_with_no_background_or_free_carriers,_as_a_point_charge_in_the_film's_calculated_static_permittivity_eV": -0.19, "mean_seconds_for_one_hole_on_16_vCPUs,_with_the_last_two_starting_from_r²SCAN's_orbitals": {"the start in PBEsol": 268, "r²SCAN": 398, "LAK": 576, "HSE06": 3896}, "run_times": ["r²SCAN ground state, with core levels and field gradients, in VASP, 2 runs (168 to 169 atoms): 542 to 664 s each on 16 vCPUs (AMD EPYC, Intel Xeon).", "single points with a core hole in r²SCAN, then LAK, then HSE06, in VASP, 2 runs (169 atoms): 3,557 to 6,722 s each on 16 vCPUs (AMD EPYC, Intel Xeon).", "LAK ground state, with core levels and field gradients, in VASP (169 atoms): 954 s on 16 vCPUs (AMD EPYC).", "HSE06 ground state, with core levels and field gradients, in VASP (169 atoms): 2,337 s on 16 vCPUs (Intel Xeon)."]}